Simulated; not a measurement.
{"formula": "ZrTiCo4", "space_group": "F-43m", "property": "magnetic moments under pressure", "method": {"name": "r²SCAN, from cells of slightly less and more volume with the shape and atoms relaxed, at 0 K", "program": "dft", "known_error": "In our tests of r²SCAN on three strongly magnetic metals, the net moment's fall with pressure was within 12% of the measured one in two of them, but three times too small in YFe₂, and in 29 crystals whose d ln m/d ln V was 1 or more, another meta-GGA found no magnetic order in half, and typically differed by a factor of two in the rest."}, "notes": ["The remaining notes are on the crystal's structure and ground state.", "r²SCAN puts the magnetic metals Cr, Fe and Co too low in energy beside many of their compounds, so one that has been made can seem unstable, most of all where that element is among its competing phases.", "r²SCAN can give a metal moments that are too large, or that the real one lacks, and can choose the wrong order."], "values": {"log_moment_slope_with_log_volume": 1.76, "hydrostatic_bulk_modulus_GPa": 172}, "structure": {"cell": {"a": 6.824}, "sites": [["Zr", "4a", 0, 0, 0], ["Ti", "4c", 0.25, 0.25, 0.25], ["Co", "16e", 0.6248, 0.6248, 0.6248]], "relaxed_in": "r²SCAN", "starting_structure": "a calculated one from the Alexandria database"}, "ground_state": {"method": "r²SCAN", "program": "dft", "energy_above_hull_meV_per_atom": 63, "magnetic_order": "ferrimagnetic"}, "notes_on_the_results": {"notes": ["With 2% less and more volume (steps of 0.02 in ln V), and the shape and atoms relaxed, in the same magnetic order, the pressure changes by +3.59 and −3.28 GPa, which is a bulk modulus of 172 GPa.", "The integral of the spin density's size, which is 1.30 μB per atom, changes by −3.55% when squeezed and by +3.48% when stretched, so d ln m/d ln V is 1.76. The net moment changes by −0.045 and +0.040 μB per formula unit."]}, "run_times": {"this_property": ["r²SCAN relaxation in a fixed cell, 3 runs (6 atoms, 10×10×10 k-mesh, spin-polarised): from 8 s (1 step) to 13 s (3 steps) on 16 vCPUs (AMD EPYC), summing to 33 s."]}}